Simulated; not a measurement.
{"formula": "BaCuPuSe3", "space_group": "Cmcm", "property": "relaxed structure and formation energy", "method": {"name": "r²SCAN+rVV10", "program": "dft", "known_error": "On compounds of Pa to Cm in our tests, with or without rVV10, it missed over 50 measured formation enthalpies by 0.07 to 0.08 eV per atom and 147 volumes by 2.2% on average."}, "notes": ["A learned potential took the relaxation's first steps, and DFT finished it. No distortion of lower symmetry was looked for, except any that an order of spins or orbitals brings, so the crystal may be unstable against one.", "The values with spin–orbit coupling rest on a further run, with no atom moved and the spins started along c. All the others leave it out. With Pa to Cm we haven't tested the coupling's effect on the formation energy against measurement, and it can differ much between functionals and between programs.", "The hull is built from a list of measured and predicted phases of these elements, in the same method. Most of those were relaxed by a learned potential and then loosely by DFT, which in a few left the potential's cell as it was.", "In our tests the cohesive energies of 22 transition metals missed by 0.4 eV per atom on average, and a compound carries its elements' errors in proportion.", "In our tests the cohesive energies of Th to Cm missed by up to 1 eV per atom.", "The density takes Pu's mass number as 244.", "A label such as Se1 counts that element's sites, in the structure's order.", "The formation energy is relative to bcc Ba, fcc Cu, distorted δ-Pu (not its usual form, antiferromagnetic in r²SCAN+rVV10, unlike the real metal) and trigonal Se.", "Our list of phases has no other structure of this formula, so none was compared.", "A partly filled 5f shell has several states in r²SCAN, and a calculation can end in one that is up to 0.1 eV per atom above the lowest, with another gap and another ranking of the magnetic orders.", "The moments on plutonium are the spins alone, without the orbital moment, which opposes the spin and is usually as large or larger. The real moments on plutonium, and their order, may be quite different, or they may vanish. With five 5f electrons plutonium's real moment is about 1 μB at most, and with six it is zero, so a larger spin here doesn't mean a larger real moment.", "Plutonium has no stable isotope, so this crystal is radioactive.", "r²SCAN+rVV10 can choose the wrong magnetic order, or give one to a crystal that really has none."], "caution": "Some of these results are doubtful; see the notes after them.", "structure": {"cell": {"a": 4.2, "b": 13.925, "c": 10.793}, "sites": [["Ba", "4c", 0, 0.2541, 0.25], ["Cu", "4c", 0, 0.5334, 0.25], ["Pu", "4a", 0, 0, 0], ["Se", "4c", 0, 0.9312, 0.25], ["Se", "8f", 0, 0.3636, 0.5664]], "relaxed_in": "r²SCAN+rVV10", "before_relaxation": {"source": "a calculated one from the Alexandria database", "space_group": "Cmcm", "cell": {"a": 4.238, "b": 14.08, "c": 10.804}, "sites": [["Ba", "4c", 0, 0.2538, 0.25], ["Cu", "4c", 0, 0.5323, 0.25], ["Pu", "4a", 0, 0, 0], ["Se", "4c", 0, 0.9327, 0.25], ["Se", "8f", 0, 0.3658, 0.5648]]}}, "values": {"formation_energy_eV_per_atom": -1.718, "energy_above_hull_meV_per_atom": 0, "cohesive_energy_eV_per_atom": 4.75, "band_gap_eV": 0.44, "gap_is_direct": false, "least_direct_gap_eV": 0.64, "density_g_per_cm3": 7.18, "volume_Å3_per_atom": 26.3, "magnetic_order": "antiferromagnetic", "kind_of_order_is_decided_in_this_method": true, "net_moment_μB_per_formula_unit": 0.0, "formation_energy_with_spin_orbit_eV_per_atom": -1.702, "band_gap_with_spin_orbit_eV": 0.48, "dimensions_of_bonding": 3, "is_polar": false, "nearest_neighbours_Å": {"Cu–Se": 2.45, "Pu–Se": 2.86, "Ba–Se": 3.24}, "neighbours": {"Ba": "8 Se (2 at 3.24, 4 at 3.32 and 2 at 3.74 Å) and 2 Cu at 3.72 Å", "Cu": "4 Se (2 at 2.45 and 2 at 2.54 Å) [CuSe₄ tetrahedron]", "Pu": "6 Se (2 at 2.86 and 4 at 2.92 Å) [PuSe₆ octahedron]", "Se1": "2 Cu at 2.54 Å (112° apart), 2 Pu at 2.86 Å and 2 Ba at 3.24 Å", "Se2": "1 Cu at 2.45 Å, 2 Pu at 2.92 Å and 3 Ba (2 at 3.32 and 1 at 3.74 Å)"}, "shortest_distances_of_other_pairs_Å": {"Cu–Pu": 3.45}, "lowest_mixture_of_other_formulas": [{"formula": "Ba2Cu2PuSe5", "space_group": "C2/m", "share_of_atoms": 0.556, "formation_energy_eV_per_atom": -1.575, "structure_is_by_analogy": true}, {"formula": "BaPu2Se4", "space_group": "Pnma", "share_of_atoms": 0.389, "formation_energy_eV_per_atom": -2.074, "structure_is_by_analogy": true}, {"formula": "Cu", "share_of_atoms": 0.056}], "energy_above_that_mixture_meV_per_atom": -36}, "notes_on_the_results": {"notes": ["Through its 8 Se, Ba shares faces with 2 Ba, edges with 4 Ba, 3 Cu and 6 Pu, and corners with 4 Cu and 4 Pu. Through its 4 Se, Cu shares edges with 3 Ba and 4 Pu, and corners with 4 Ba and 2 Cu (Cu–Se–Cu 112°). Through its 6 Se, Pu shares edges with 6 Ba, 4 Cu and 2 Pu, and corners with 4 Ba and 2 Pu (Pu–Se–Pu 141°).", "The relaxed crystal is itself among the listed phases, one from Alexandria.", "Its gap is called direct or indirect in the zone of the magnetic cell, which is twice as large as the crystal's primitive cell and folds its bands. r²SCAN puts the filled 5f levels of plutonium too high and the empty ones too low, so the real gap may be much wider than r²SCAN's.", "Spin–orbit coupling changes the gap by at most a third, and on average narrows the direct gaps by under a third of the least one, so the bands are taken not to be inverted by it. Its band edges weren't searched for again with spin–orbit coupling, so its gap with that may be too wide."]}, "run_times": {"relaxation_and_ground_state": ["The learned potential PET-OMat, first guess at the structure, which DFT may not use (12 atoms): 8 s on 4 vCPUs (Intel Xeon).", "r²SCAN+rVV10 single point (12 atoms, 48 k-points, spin-polarised): 4.3 min on 4 vCPUs (Intel Xeon).", "r²SCAN+rVV10 single point, 14 runs (spin-polarised): from 55 s (12 atoms, 81 k-points, light settings) to 4.9 min (24 atoms, 72 k-points) on 16 vCPUs, summing to 30 min.", "r²SCAN+rVV10 relaxation, 3 runs (spin-polarised): from 3.8 min (12 atoms, 81 k-points, 6 steps) to 6.4 min (24 atoms, 40 k-points, 2 steps) on 16 vCPUs (Intel Xeon), summing to 15 min.", "r²SCAN+rVV10 single point with band energies, 3 runs (24 atoms, spin-polarised): from 3.1 min (20 k-points, bands at 14 k-points) to 5.5 min (72 k-points, bands at 74 k-points) on 16 vCPUs, summing to 12 min.", "r²SCAN+rVV10+SOC single point with band energies (24 atoms, 20 k-points, bands at 14 k-points): 35 min on 16 vCPUs (Intel Xeon).", "Together these used 25 vCPU-hours."]}}